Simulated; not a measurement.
{"formula": "V4O5F7", "space_group": "P1", "property": "orbital make-up of the electronic states", "method": {"name": "r²SCAN+U (U = 1 eV on V), with Löwdin's projections of the states", "program": "our DFT code", "known_error": "In our tests on eleven compounds of Cr to Ni, VASP's U, which acts on other orbitals than our DFT code's, gave the d states 1 to 9 points more of the valence edge, in one made the lowest empty state another band's, and moved the d states' centre up by up to 0.4 eV and the anion's p down by up to 0.6 in the five where those were compared, while another choice of orbitals often changes a share by 10 to 60% of itself."}, "notes": ["Our DFT code projects the states on free atoms' orbitals, made orthogonal by Löwdin's method, and our own script averages over energy, so counts and shares are approximate.", "A shell's centre is the mean energy of the middle 80% of its filled states, over all its element's atoms, and its marks are the means around their 10% and 90% points. Its count includes its share of the bonds, so a formally empty shell has one too.", "What a shell has below the lowest energy that is counted, as in the 2s bands of N, O and F, is left out, so its count can be short.", "Energies are from the valence-band top, and states are counted down to −12 eV. A shell may have gaps between its marks, so its centre is a mean and needn't be a level. Weight in a distant band can pull a mark far out, and the centre too.", "The U lowers the filled states of the shell that it acts on and raises the empty ones, so these figures depend on its size.", "The shares of the highest filled and the lowest empty state are means over any states that are degenerate with them. Those within 0.3 eV can differ, since a flatter band nearby can outweigh that state.", "The rest of the states lies in shells that aren't named, such as most elements' outer s, or in no orbital, as between the atoms. Most metals' empty p shells aren't projected on, so their neighbours' counts and shares take in part of that weight.", "The remaining notes are on the crystal's structure and ground state.", "In our tests on five chlorides and bromides, the gap in r²SCAN with a U was up to 1.5 eV too narrow. We have tested no fluoride, whose gap may be several eV too narrow.", "r²SCAN+U can choose the wrong magnetic order, or give one to a crystal that really has none.", "A U can give moments to a compound with one d electron that really has none, as it does the metal SrVO₃, and VO₂, whose ions really pair."], "caution": "The crystal's structure or ground state is in some doubt; see the notes after the results.", "structure": {"cell": {"a": 5.112, "b": 5.242, "c": 8.903, "alpha": 72.96, "beta": 89.68, "gamma": 61.26}, "sites": [["V", "1a", 0, 0, 0], ["V", "1a", 0.2183, 0.5182, 0.7651], ["V", "1a", 0.5417, 0.0157, 0.5031], ["V", "1a", 0.7772, 0.5241, 0.2591], ["O", "1a", 0.0333, 0.7993, 0.8828], ["O", "1a", 0.0864, 0.2904, 0.8549], ["O", "1a", 0.569, 0.2635, 0.3527], ["O", "1a", 0.9003, 0.7812, 0.5917], ["O", "1a", 0.9105, 0.754, 0.1815], ["F", "1a", 0.0826, 0.2499, 0.4419], ["F", "1a", 0.4145, 0.7569, 0.6757], ["F", "1a", 0.4232, 0.7543, 0.0949], ["F", "1a", 0.4573, 0.2549, 0.6412], ["F", "1a", 0.5289, 0.7626, 0.3917], ["F", "1a", 0.5767, 0.29, 0.9351], ["F", "1a", 0.9738, 0.2362, 0.1501]], "relaxed_in": "r²SCAN+U (U = 1 eV on V)", "starting_structure": "a calculated one from the Materials Project"}, "values": {"filled_shells": {"V 3d": {"electrons_per_atom": 2.8, "centre_eV": -3.77, "lower_mark_eV": -6.2, "upper_mark_eV": -0.1}, "O 2p": {"electrons_per_atom": 4.6, "centre_eV": -3.54, "lower_mark_eV": -5.6, "upper_mark_eV": -1.9}, "F 2p": {"electrons_per_atom": 5.6, "centre_eV": -4.44, "lower_mark_eV": -6.3, "upper_mark_eV": -2.7}}, "shares_within_0.3_eV_of_the_valence_band_top_percent": {"V 3d": 80, "F 2p": 13, "O 2p": 5, "the rest": 1}, "shares_within_0.3_eV_of_the_conduction_band_bottom_percent": {"V 3d": 79, "O 2p": 17, "F 2p": 3, "the rest": 1}, "shares_of_the_highest_filled_state_percent": {"V 3d": 78, "F 2p": 11, "O 2p": 9, "the rest": 1}, "shares_of_the_lowest_empty_state_percent": {"V 3d": 80, "O 2p": 17, "F 2p": 2, "the rest": 1}}, "ground_state": {"method": "r²SCAN+U", "program": "our DFT code", "energy_above_hull_meV_per_atom": 10, "magnetic_order": "antiferromagnetic"}, "notes_on_the_results": {"notes": ["The remaining notes are on the crystal's structure and ground state.", "The electrons with a U may settle in several states, and this is the lowest that a search found in this cell."]}, "run_times": {"this_property": ["Our DFT code, r²SCAN+U single point with density of states (32 atoms, 45 k-points, 539-point k-mesh for the density of states, spin-polarised): 8.2 min on 16 vCPUs (AMD EPYC)."]}}